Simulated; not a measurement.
{"series": "Be on Zn in InGaZnO₄", "what_changes": "the dopant's concentration, and with it the shape of its ordered array", "about": "These values are gathered from the members' own records, and the series may have further members that aren't given here. A pair of members is compared in the methods that have both. The methods disagree on it if two put it in opposite orders, each by more than any stated margin, and it's otherwise too close to tell if one is within that margin. Signs are counted likewise. A percentage is null where the mean size is within the margin. Agreement between methods doesn't show that they're right.", "quantities": [{"quantity": "free electrons for each dopant, with holes negative", "methods_and_checks": ["Plane-wave PAW calculations in VASP 6.6.1 (our patched build) of ordered supercells with the undoped lattice, on r²SCAN's structures (with rVV10 in a layered host), with no spin–orbit coupling. Our own script unfolds their bands onto the host's."], "members": [{"member": "6.25% of the Zn sites (7.7×10²⁰ cm⁻³)", "r²SCAN": 0.0, "TASK": 0.0, "LAK": 0.0}, {"member": "11.1% of the Zn sites (1.4×10²¹ cm⁻³)", "HSE06": 0.0, "r²SCAN": 0.0, "TASK": 0.0, "LAK": 0.0}, {"member": "25% of the Zn sites (3.1×10²¹ cm⁻³)", "HSE06": 0.0, "r²SCAN": 0.0, "TASK": 0.0, "LAK": 0.0}], "agreement": {"margin": 0.15, "all methods": {"on_each_member's_sign": {"agree": 0, "disagree": 0, "too_close_to_tell": 3}, "on_each_pair's_order": {"agree": 0, "disagree": 0, "too_close_to_tell": 3}}, "TASK against r²SCAN": {"on_each_member's_sign": {"agree": 0, "disagree": 0, "too_close_to_tell": 3}, "on_each_pair's_order": {"agree": 0, "disagree": 0, "too_close_to_tell": 3}, "mean_difference": 0.0, "mean_absolute_difference_as_percent_of_the_mean_size": null, "mean_absolute_difference_in_changes_between_members_as_percent_of_their_mean_size": null}, "LAK against r²SCAN": {"on_each_member's_sign": {"agree": 0, "disagree": 0, "too_close_to_tell": 3}, "on_each_pair's_order": {"agree": 0, "disagree": 0, "too_close_to_tell": 3}, "mean_difference": 0.0, "mean_absolute_difference_as_percent_of_the_mean_size": null, "mean_absolute_difference_in_changes_between_members_as_percent_of_their_mean_size": null}, "HSE06 against r²SCAN": {"on_each_member's_sign": {"agree": 0, "disagree": 0, "too_close_to_tell": 2}, "on_each_pair's_order": {"agree": 0, "disagree": 0, "too_close_to_tell": 1}, "mean_difference": 0.0, "mean_absolute_difference_as_percent_of_the_mean_size": null, "mean_absolute_difference_in_changes_between_members_as_percent_of_their_mean_size": null}}}, {"quantity": "the gap between the cell's own filled and empty bands, at the undoped lattice, in eV", "methods_and_checks": ["Plane-wave PAW calculations in VASP 6.6.1 (our patched build) of ordered supercells with the undoped lattice, on r²SCAN's structures (with rVV10 in a layered host), with no spin–orbit coupling. Our own script unfolds their bands onto the host's. It's over the k-points that were run, and counts the dopant's own bands. It's negative where they overlap, and isn't given where the carriers are clearly free or a band is partly filled. "], "members": [{"member": "6.25% of the Zn sites (7.7×10²⁰ cm⁻³)", "r²SCAN": 1.786, "TASK": 2.707, "LAK": 2.016}, {"member": "11.1% of the Zn sites (1.4×10²¹ cm⁻³)", "HSE06": 3.044, "r²SCAN": 1.83, "TASK": 2.754, "LAK": 2.061}, {"member": "25% of the Zn sites (3.1×10²¹ cm⁻³)", "HSE06": 3.085, "r²SCAN": 1.945, "TASK": 2.881, "LAK": 2.179}], "agreement": {"margin": 0.01, "all methods": {"on_each_member's_sign": {"agree": 3, "disagree": 0}, "on_each_pair's_order": {"agree": 3, "disagree": 0}}, "TASK against r²SCAN": {"on_each_member's_sign": {"agree": 3, "disagree": 0}, "on_each_pair's_order": {"agree": 3, "disagree": 0}, "mean_difference": 0.927, "mean_absolute_difference_as_percent_of_the_mean_size": 50.0, "mean_absolute_difference_in_changes_between_members_as_percent_of_their_mean_size": 9.4}, "LAK against r²SCAN": {"on_each_member's_sign": {"agree": 3, "disagree": 0}, "on_each_pair's_order": {"agree": 3, "disagree": 0}, "mean_difference": 0.232, "mean_absolute_difference_as_percent_of_the_mean_size": 12.5, "mean_absolute_difference_in_changes_between_members_as_percent_of_their_mean_size": 2.5}, "HSE06 against r²SCAN": {"on_each_member's_sign": {"agree": 2, "disagree": 0}, "on_each_pair's_order": {"agree": 1, "disagree": 0}, "mean_difference": 1.18, "mean_absolute_difference_as_percent_of_the_mean_size": 62.4, "mean_absolute_difference_in_changes_between_members_as_percent_of_their_mean_size": 64.3}}}, {"quantity": "the change in the gap between the host's band edges, at the undoped lattice, in eV", "methods_and_checks": ["Plane-wave PAW calculations in VASP 6.6.1 (our patched build) of ordered supercells with the undoped lattice, on r²SCAN's structures (with rVV10 in a layered host), with no spin–orbit coupling. Our own script unfolds their bands onto the host's. None of these functionals has the carriers' dynamical screening, which narrows a real doped crystal's gap, and only the hybrid has part of their exchange. The gap's narrowing by carriers missed our check: for Si in β-Ga₂O₃ and Zn in GaAs, HSE06 gave only about 12% of that inferred from measurements, and the meta-GGAs about 5%. For 11 isovalent dopants in tetrahedral hosts and In₂O₃, HSE06's change of gap, with the lattice free, always had the measured sign, and a median error of 0.02 eV, or 18% (15 to 34% in the meta-GGAs). It missed our check on the differences between one host's dopants. The array's shape matters. For 147 dopants in two shapes of cell, scaled to one concentration, r²SCAN's change of gap differed by a median of 0.012 eV (28% of it), and for one in ten by over 0.04 eV, or more than its own size. The edges are the host's own, at 0.33 of the way from Γ to Z and at Γ, and each is the mean of any states that the dopant splits, at one k-point of the cell. Its own states, a split-off one or another valley may lie further into the gap."], "members": [{"member": "6.25% of the Zn sites (7.7×10²⁰ cm⁻³)", "r²SCAN": 0.04, "TASK": 0.035, "LAK": 0.038}, {"member": "11.1% of the Zn sites (1.4×10²¹ cm⁻³)", "HSE06": 0.051, "r²SCAN": 0.084, "TASK": 0.086, "LAK": 0.083}, {"member": "25% of the Zn sites (3.1×10²¹ cm⁻³)", "HSE06": 0.13, "r²SCAN": 0.21, "TASK": 0.225, "LAK": 0.21}], "agreement": {"margin": 0.01, "all methods": {"on_each_member's_sign": {"agree": 3, "disagree": 0}, "on_each_pair's_order": {"agree": 3, "disagree": 0}}, "TASK against r²SCAN": {"on_each_member's_sign": {"agree": 3, "disagree": 0}, "on_each_pair's_order": {"agree": 3, "disagree": 0}, "mean_difference": 0.004, "mean_absolute_difference_as_percent_of_the_mean_size": 6.6, "mean_absolute_difference_in_changes_between_members_as_percent_of_their_mean_size": 11.8}, "LAK against r²SCAN": {"on_each_member's_sign": {"agree": 3, "disagree": 0}, "on_each_pair's_order": {"agree": 3, "disagree": 0}, "mean_difference": -0.001, "mean_absolute_difference_as_percent_of_the_mean_size": 0.9, "mean_absolute_difference_in_changes_between_members_as_percent_of_their_mean_size": 1.2}, "HSE06 against r²SCAN": {"on_each_member's_sign": {"agree": 2, "disagree": 0}, "on_each_pair's_order": {"agree": 1, "disagree": 0}, "mean_difference": -0.0565, "mean_absolute_difference_as_percent_of_the_mean_size": 38.4, "mean_absolute_difference_in_changes_between_members_as_percent_of_their_mean_size": 37.3}}}, {"quantity": "the change in the gap once the lattice is free, in eV", "methods_and_checks": ["Plane-wave PAW calculations in VASP 6.6.1 (our patched build) of ordered supercells with the undoped lattice, on r²SCAN's structures (with rVV10 in a layered host), with no spin–orbit coupling. Our own script unfolds their bands onto the host's. None of these functionals has the carriers' dynamical screening, which narrows a real doped crystal's gap, and only the hybrid has part of their exchange. The gap's narrowing by carriers missed our check: for Si in β-Ga₂O₃ and Zn in GaAs, HSE06 gave only about 12% of that inferred from measurements, and the meta-GGAs about 5%. For 11 isovalent dopants in tetrahedral hosts and In₂O₃, HSE06's change of gap, with the lattice free, always had the measured sign, and a median error of 0.02 eV, or 18% (15 to 34% in the meta-GGAs). It missed our check on the differences between one host's dopants. The array's shape matters. For 147 dopants in two shapes of cell, scaled to one concentration, r²SCAN's change of gap differed by a median of 0.012 eV (28% of it), and for one in ten by over 0.04 eV, or more than its own size. The edges are the host's own, at 0.33 of the way from Γ to Z and at Γ, and each is the mean of any states that the dopant splits, at one k-point of the cell. Its own states, a split-off one or another valley may lie further into the gap. To that is added the undoped host's change of gap, in r²SCAN, under the strain that would free the doped cell."], "members": [{"member": "6.25% of the Zn sites (7.7×10²⁰ cm⁻³)", "r²SCAN": 0.076, "TASK": 0.071, "LAK": 0.074}, {"member": "11.1% of the Zn sites (1.4×10²¹ cm⁻³)", "HSE06": 0.115, "r²SCAN": 0.147, "TASK": 0.15, "LAK": 0.147}, {"member": "25% of the Zn sites (3.1×10²¹ cm⁻³)", "HSE06": 0.268, "r²SCAN": 0.348, "TASK": 0.363, "LAK": 0.347}], "agreement": {"margin": 0.01, "all methods": {"on_each_member's_sign": {"agree": 3, "disagree": 0}, "on_each_pair's_order": {"agree": 3, "disagree": 0}}, "TASK against r²SCAN": {"on_each_member's_sign": {"agree": 3, "disagree": 0}, "on_each_pair's_order": {"agree": 3, "disagree": 0}, "mean_difference": 0.00433, "mean_absolute_difference_as_percent_of_the_mean_size": 4.0, "mean_absolute_difference_in_changes_between_members_as_percent_of_their_mean_size": 7.4}, "LAK against r²SCAN": {"on_each_member's_sign": {"agree": 3, "disagree": 0}, "on_each_pair's_order": {"agree": 3, "disagree": 0}, "mean_difference": -0.001, "mean_absolute_difference_as_percent_of_the_mean_size": 0.5, "mean_absolute_difference_in_changes_between_members_as_percent_of_their_mean_size": 0.7}, "HSE06 against r²SCAN": {"on_each_member's_sign": {"agree": 2, "disagree": 0}, "on_each_pair's_order": {"agree": 1, "disagree": 0}, "mean_difference": -0.056, "mean_absolute_difference_as_percent_of_the_mean_size": 22.6, "mean_absolute_difference_in_changes_between_members_as_percent_of_their_mean_size": 23.9}}}, {"quantity": "the lattice's mean linear strain over the dopants' density, in Å³", "methods_and_checks": ["r²SCAN in VASP 6.6.1 (our patched build): the stress of an ordered supercell, relaxed at the undoped lattice, over the host's stiffness. Against measured lattices, for 17 dopants in Si, Ge, diamond, GaAs, GaSb and two oxides, the median error in the strain over the dopants' density was 0.25 Å³, or 9%, with every sign right, which passed our check. In those oxides, Nb's in SrTiO₃ was 1% too large, and Sn's in In₂O₃ 37% too small. It has no layered host."], "members": [{"member": "6.25% of the Zn sites (7.7×10²⁰ cm⁻³)", "r²SCAN": -3.47}, {"member": "11.1% of the Zn sites (1.4×10²¹ cm⁻³)", "r²SCAN": -3.42}, {"member": "25% of the Zn sites (3.1×10²¹ cm⁻³)", "r²SCAN": -3.24}]}]}